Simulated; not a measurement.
{"formula": "CdIn4P4S", "space_group": "R3m", "property": "surface energy and band edges", "of": {"face": "(1 1 -2 0)", "termination": "CdIn4P4S, with CdIn4P4S at 2.08 Å beneath it as cut"}, "method": {"name": "r²SCAN+rVV10 on a slab, with HSE06 for the band edges that are marked so", "program": "dft", "known_error": "In our tests on ten faces, ionisation energies were on average 0.4 eV off in HSE06 and 0.8 in r²SCAN, and up to 1.1 and 1.7 too low (MgO), and seven faces' affinities 0.3 and 0.4 eV off on average, and up to 0.9 and 1.2; the surface energy is untested."}, "notes": ["The cut breaks 6.5 In–P (2.53 to 2.54 Å) and 1.6 Cd–S (2.59 Å) bonds per nm², for the two new faces together.", "The slab is bare and stoichiometric. A learned potential (PET-OMat) chose its cut and starting positions, from which r²SCAN+rVV10 relaxed it, with its middle held. A reconstruction may have been missed."], "caution": "The crystal's structure or ground state is in some doubt; see the notes after the results.", "values": {"surface_energy_J_per_m2": 0.8, "ionisation_energy_eV": 5.39, "electron_affinity_eV": 4.46, "ionisation_energy_hse06_eV": 5.57, "electron_affinity_hse06_eV": 4.27, "gap_at_face_eV": 0.93, "tensile_surface_stress_averaged_over_directions_N_per_m": 0.4, "outer_atoms_move_out_from_slab_middle_A": {"P": 0.25, "In": -0.43, "Cd": -0.47, "S": 0.04}}, "structure": {"cell": {"a": 4.156, "c": 50.997}, "sites": [["Cd", "3a", 0, 0, 0], ["In", "3a", 0, 0, 0.1988], ["In", "3a", 0, 0, 0.3988], ["In", "3a", 0, 0, 0.5985], ["In", "3a", 0, 0, 0.7988], ["P", "3a", 0, 0, 0.0491], ["P", "3a", 0, 0, 0.2492], ["P", "3a", 0, 0, 0.4491], ["P", "3a", 0, 0, 0.8491], ["S", "3a", 0, 0, 0.6475]], "relaxed_in": "r²SCAN+rVV10", "starting_structure": "a calculated one, made by putting other elements into a structure from the Materials Project or the Crystallography Open Database and relaxing it with the learned potential PET-OMat", "slab": {"atoms": 80, "thickness_A": 16.6, "surface_cell": {"a": 7.2, "b": 17.17, "gamma": 82.0}}}, "ground_state": {"method": "r²SCAN+rVV10", "program": "dft", "energy_above_hull_meV_per_atom": 8, "magnetic_order": "none"}, "notes_on_the_results": {"notes": ["The remaining notes are on the crystal's structure and ground state.", "At its size, the gap in r²SCAN+rVV10 is typically 20 to 40% too narrow, by our tests, and can be under half the real one."]}, "run_times": {"this_property": ["The learned potential PET-OMat, first guess at the structure, which DFT may not use (10 atoms): 10 s on 4 vCPUs (AMD EPYC).", "The learned potential PET-OMat, screening and relaxations of candidate slabs, 4 runs (at most 128 atoms): from 50 s (1 face) to 4.3 min (14 faces) on 16 vCPUs (AMD EPYC), summing to 8.6 min.", "r²SCAN+rVV10 relaxation in a fixed cell, 4 runs (cell with vacuum): from 46 s (50 atoms, 6 k-points, 5 steps) to 2.4 min (80 atoms, 8 k-points, 6 steps) on 16 vCPUs (AMD EPYC), summing to 6.1 min.", "r²SCAN+rVV10 single point, 22 runs: from 8 s (10 atoms, 119 k-points) to 9.0 min (100 atoms, 28 k-points, cell with vacuum) on 16 vCPUs (AMD EPYC), summing to 54 min.", "r²SCAN+rVV10 single point (10 atoms, 136 k-points): 27 s on 4 vCPUs (AMD EPYC).", "r²SCAN+rVV10 single point with band energies, 2 runs (80 atoms, cell with vacuum): 3.0 min (7 k-points, bands at 15 k-points) and 3.1 min (8 k-points, bands at 17 k-points) on 16 vCPUs (AMD EPYC).", "r²SCAN+rVV10 single point with band energies (10 atoms, 100 k-points, bands at 1 k-point): 13 s on 4 vCPUs (AMD EPYC).", "HSE06 single point (10 atoms, 100 k-points): 22 s on 16 vCPUs (AMD EPYC).", "HSE06 single point, 2 runs (50 atoms, cell with vacuum): 17 min (3 k-points) and 30 min (4 k-points) on 16 vCPUs (AMD EPYC).", "Together these used 33 vCPU-hours.", "These runs were for 7 cuts of its faces together."]}}